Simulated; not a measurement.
{"formula": "Fe2ScO2(BO3)", "space_group": "Pbam", "property": "orbital make-up of the electronic states", "method": {"name": "r²SCAN+U (U = 2.5 eV on Fe), with Löwdin's projections of the states", "program": "our DFT code", "known_error": "In our tests on eleven compounds of Cr to Ni, VASP's U, which acts on other orbitals than our DFT code's, gave the d states 1 to 9 points more of the valence edge, in one made the lowest empty state another band's, and moved the d states' centre up by up to 0.4 eV and the anion's p down by up to 0.6 in the five where those were compared, while another choice of orbitals often changes a share by 10 to 60% of itself."}, "notes": ["Our DFT code projects the states on free atoms' orbitals, made orthogonal by Löwdin's method, and our own script averages over energy, so counts and shares are approximate.", "A shell's centre is the mean energy of the middle 80% of its filled states, over all its element's atoms, and its marks are the means around their 10% and 90% points. Its count includes its share of the bonds, so a formally empty shell has one too.", "What a shell has below the lowest energy that is counted, as in the 2s bands of N, O and F, is left out, so its count can be short.", "Energies are from the valence-band top, and states are counted down to −12 eV. A shell may have gaps between its marks, so its centre is a mean and needn't be a level. Weight in a distant band can pull a mark far out, and the centre too.", "The U lowers the filled states of the shell that it acts on and raises the empty ones, so these figures depend on its size.", "The shares of the highest filled and the lowest empty state are means over any states that are degenerate with them. Those within 0.3 eV can differ, since a flatter band nearby can outweigh that state.", "The rest of the states lies in shells that aren't named, such as most elements' outer s, or in no orbital, as between the atoms. Most metals' empty p shells aren't projected on, so their neighbours' counts and shares take in part of that weight.", "The d shell of Sc is wide enough to take in part of the neighbours' states, so its weight in the filled states can be too high.", "The remaining notes are on the crystal's structure and ground state.", "In our tests on oxides, the gap in r²SCAN with a U missed measured ones by 0.5 eV on average, and was about as often too wide as too narrow.", "r²SCAN+U can choose the wrong magnetic order, or give one to a crystal that really has none."], "caution": "The crystal's structure or ground state is in some doubt; see the notes after the results.", "values": {"filled_shells": {"Fe 3d": {"electrons_per_atom": 6.2, "centre_eV": -3.68, "lower_mark_eV": -6.4, "upper_mark_eV": -0.7}, "Sc 3d": {"electrons_per_atom": 1.2, "centre_eV": -4.88, "lower_mark_eV": -7.2, "upper_mark_eV": -2.7}, "B 2p": {"electrons_per_atom": 1.0, "centre_eV": -6.51, "lower_mark_eV": -7.6, "upper_mark_eV": -4.0}, "O 2p": {"electrons_per_atom": 5.1, "centre_eV": -4.69, "lower_mark_eV": -7.5, "upper_mark_eV": -2.4}}, "shares_within_0.3_eV_of_the_valence_band_top_percent": {"Fe 3d": 94, "O 2p": 5}, "shares_within_0.3_eV_of_the_conduction_band_bottom_percent": {"Fe 3d": 59, "Sc 3d": 33, "O 2p": 4, "B 2p": 1, "the rest": 4}, "shares_of_the_highest_filled_state_percent": {"Fe 3d": 95, "O 2p": 5}, "shares_of_the_lowest_empty_state_percent": {"Fe 3d": 55, "Sc 3d": 38, "O 2p": 3, "the rest": 4}, "other_spins_edge_below_the_valence_band_top_eV": 0.16, "other_spins_edge_above_the_conduction_band_bottom_eV": 0.21, "top_and_bottom_have_opposite_spins": false}, "structure": {"cell": {"a": 9.57, "b": 12.503, "c": 3.162}, "sites": [["Fe", "2a", 0, 0, 0], ["Fe", "2d", 0, 0.5, 0.5], ["Fe", "4g", 0.001, 0.2772, 0], ["Sc", "4h", 0.2423, 0.116, 0.5], ["B", "4h", 0.23, 0.8631, 0.5], ["O", "4g", 0.1047, 0.1415, 0], ["O", "4g", 0.114, 0.5828, 0], ["O", "4h", 0.1257, 0.3618, 0.5], ["O", "4h", 0.1577, 0.7676, 0.5], ["O", "4h", 0.1567, 0.9583, 0.5]], "relaxed_in": "r²SCAN+U (U = 2.5 eV on Fe)", "starting_structure": "a calculated one from the Materials Project"}, "ground_state": {"method": "r²SCAN+U", "program": "our DFT code", "energy_above_hull_meV_per_atom": 0, "magnetic_order": "ferrimagnetic", "kind_of_order_is_decided_in_this_method": false}, "notes_on_the_results": {"notes": ["The remaining notes are on the crystal's structure and ground state.", "The lowest calculated mixture of competing phases rests on the fitted energy of Fe, with which that metal's compounds are usually off by 0.1 eV for each of its atoms, and seldom by over 0.3. Alloys and other metal-rich compounds of Fe are left out in r²SCAN+U, and one of them might lower the mixture.", "The magnetic order is undecided, since the lowest states are too close to rank with confidence.", "The electrons with a U may settle in several states, and this is the lowest that a search found in this cell."]}, "run_times": {"this_property": ["Our DFT code, r²SCAN+U single point with density of states (36 atoms, 72 k-points, 540-point k-mesh for the density of states, spin-polarised): 2.8 min on 16 vCPUs (AMD EPYC)."]}}